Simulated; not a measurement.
{"material": "amorphous SiO₂/largely crystalline HfO₂ with an oxide layer of 50% Ca and 50% Sn", "family": "dipole layers between amorphous silica and largely crystalline hafnia", "design": {"dopant": "Sn", "codopant": "Ca", "share": 50}, "added_cations_1e14_per_cm2": {"Ca": 3.63, "Sn": 3.63}, "method": "Learned potentials made this structure. NEP89 quenched the two films, and PET-MAD relaxed them, and then, with every mass set to 25 u, melted the middle of the stack at 5000 K, held it at 3200 K for 4.5 ps, cooled it to 1400 K in 9 ps and then to 100 K, and relaxed it. r²SCAN at 500 eV (PAW, Γ point, dipole correction) then relaxed it for up to 12 steps, towards 0.12 eV/Å. Atoms tagged 0 stayed where the potentials put them, and those tagged 2 moved as one body. The undoped stacks' and crystalline oxides' values were calculated beforehand in the DFT code, with the same PAW files. A threshold shift is the vacuum step of a blank, which is the same stack with a layer of HfO₂, less this stack's.", "check_against_measurements": "This method missed its check: for six elements, differences between mean shifts were 0.32 V off, where 0.25 was allowed and predicting no change gives 0.44. That supports a large change's direction, and not its size. The other quantities are unchecked. No measured shift was compared for Ca. No measured shift was compared for Sn.", "limits": "There is no silicon channel, gate metal or fixed charge, and the layer was put at the interface by hand. The potentials have no explicit long-range electrostatics. PET-MAD's energies favour large dipoles more than r²SCAN's do, so it probably exaggerates differences between layers. The slab's free faces can set its gap. The melt's height is fixed by an assumed volume for each oxide, which the added thickness mostly repeats.", "note": "This is one small glass. Its step scatters from glass to glass by 0.6 to 1.2 V, depending on the layer, so only the mean of many is a prediction. A state's shares are as the DFT code divides it among the atoms, and another division would give other shares.", "zero_of_the_shifts": "The blank only adds HfO₂ to HfO₂, which should shift nothing, yet its vacuum step lies 0.26 ± 0.05 V from that of the stack with no layer, for an unknown cause. So the zero of these shifts is unsure by about that much, and those from the blank were mostly more negative than the measured ones.", "threshold_shift_of_all_cells_V": {"mean": -0.522, "standard_error": 0.074, "cells": 123, "mean_from_the_stack_with_no_layer": -0.273}, "r2SCAN": {"vacuum_step_hafnia_less_silica_eV": -0.84, "slab_gap_eV": 3.718, "highest_filled_state_shares": {"O": 0.95, "Si": 0.0, "Hf": 0.04, "Ca": 0.0, "Sn": 0.01}, "lowest_empty_state_shares": {"O": 0.6, "Si": 0.02, "Hf": 0.07, "Ca": 0.05, "Sn": 0.26}, "threshold_shift_V": -1.087, "largest_force_left_eV_per_angstrom": 0.109, "dopants": {"Ca": {"effective_coordination_number": 4.68, "oxygen_bond_angstrom": 2.331, "share_of_its_oxygens_on_Si": 0.42, "share_of_its_oxygens_on_Hf": 0.53}, "Sn": {"effective_coordination_number": 5.04, "oxygen_bond_angstrom": 2.024, "share_of_its_oxygens_on_Si": 0.14, "share_of_its_oxygens_on_Hf": 0.76}}, "Si_O_Si_bridges": 45, "oxygens_on_one_Si": 6, "O_O_bonds": 0}, "structure_from_the_learned_potentials": {"cell_angstrom": [10.5, 10.5, 29.0], "elements": "O O O O Si O O Si Si Si O O Si O O O O Si Si O O O O O Si Si O Si O O O O O Si Si Si O Si Si Si Si O O O O O O Si O O O O O O O O O O Si Si Si O O Si O O Si O O O Si O O O O O Hf O O Hf O O O O Hf O O O O O O O Hf O Hf O Hf O O Hf O O Hf Hf Hf Hf O Hf Hf O O Hf O O Hf O O O O O O Hf Hf O Hf O O O O O Hf Hf Hf O O Hf O Hf O O Hf O O O O O O Ca Ca Sn Ca O O Ca O O O O O Sn O O Sn Sn", "tags": "10110100000110001001000101100101011111111000110110010101111011101001000121111222212212211111221112221112111221121212212121112112121222221221122211111111111111111111", "positions_angstrom": [[4.645, 5.277, 10.148], [8.428, 9.501, 7.465], [1.206, 2.536, 9.681], [1.088, 5.916, 12.828], [6.46, 1.243, 5.989], [6.484, 4.935, 13.562], [7.334, 5.438, 5.706], [0.918, 10.482, 6.503], [5.293, 10.36, 8.234], [8.407, 6.592, 6.164], [3.147, 2.494, 6.072], [9.032, 5.226, 12.702], [7.497, 8.17, 11.404], [2.041, 4.934, 6.042], [6.105, 4.55, 7.956], [6.341, 0.931, 7.581], [5.114, 10.374, 9.822], [0.314, 2.493, 8.316], [7.405, 8.448, 8.161], [1.777, 9.93, 10.205], [0.814, 1.424, 7.226], [8.409, 8.034, 5.334], [5.873, 8.886, 7.772], [3.684, 6.397, 12.51], [0.693, 5.272, 6.91], [4.847, 9.306, 10.989], [5.868, 2.169, 12.45], [3.574, 0.929, 6.117], [9.287, 2.164, 8.709], [5.331, 2.817, 9.839], [3.861, 0.274, 7.593], [3.751, 9.95, 12.011], [2.281, 0.068, 5.605], [0.522, 9.429, 9.297], [2.622, 5.402, 13.298], [10.48, 5.029, 12.0], [7.948, 9.002, 17.957], [0.862, 6.506, 9.668], [8.994, 1.201, 9.996], [7.438, 5.177, 12.239], [2.097, 10.213, 11.8], [7.872, 6.982, 7.656], [10.147, 10.115, 5.554], [5.003, 0.852, 5.319], [6.178, 9.113, 11.901], [0.157, 7.935, 9.77], [0.218, 3.897, 7.575], [6.47, 2.548, 10.991], [8.734, 8.49, 12.301], [9.927, 5.966, 6.139], [1.153, 6.205, 8.137], [7.026, 6.592, 11.587], [7.592, 0.254, 5.328], [1.288, 9.394, 12.844], [3.555, 4.084, 8.083], [7.443, 1.352, 10.426], [4.412, 7.879, 10.405], [10.38, 5.467, 10.447], [0.832, 2.256, 11.252], [6.264, 4.364, 6.324], [3.807, 6.457, 10.859], [9.687, 10.292, 9.609], [2.286, 6.412, 10.382], [4.898, 4.13, 8.996], [9.831, 1.66, 11.306], [6.743, 2.852, 5.874], [3.355, 4.049, 6.457], [0.675, 3.592, 12.138], [0.94, 9.397, 7.707], [4.732, 4.597, 5.768], [8.635, 9.6, 5.856], [7.518, 8.454, 9.783], [4.571, 9.562, 21.866], [0.749, 1.038, 16.04], [4.439, 1.84, 14.739], [8.451, 4.347, 20.069], [2.287, 6.722, 16.362], [7.34, 0.816, 23.625], [2.042, 9.56, 21.66], [0.8, 2.562, 23.248], [7.34, 7.818, 23.637], [2.575, 8.896, 18.022], [7.34, 4.311, 23.632], [4.896, 4.316, 23.674], [1.76, 9.876, 16.411], [4.896, 7.81, 23.677], [4.575, 2.564, 21.861], [8.511, 7.757, 20.002], [8.386, 0.759, 19.898], [8.562, 5.981, 18.027], [0.61, 3.089, 17.676], [4.06, 7.597, 16.29], [6.045, 2.563, 23.254], [9.818, 9.562, 21.868], [4.768, 4.312, 17.931], [3.202, 4.35, 20.051], [7.16, 2.521, 19.509], [4.898, 0.815, 23.677], [7.291, 6.071, 21.676], [6.043, 9.562, 23.258], [5.947, 7.806, 19.84], [3.254, 7.71, 20.053], [9.944, 1.259, 17.6], [0.795, 6.063, 23.25], [1.89, 2.76, 19.486], [1.552, 9.664, 19.602], [0.616, 7.848, 19.722], [3.457, 7.812, 22.145], [6.039, 6.063, 23.258], [0.176, 9.653, 17.824], [8.586, 2.794, 18.026], [8.704, 7.814, 22.159], [3.265, 2.818, 17.975], [7.29, 9.564, 21.672], [7.1, 6.11, 19.548], [4.574, 6.065, 21.858], [10.152, 4.316, 23.679], [0.673, 6.25, 17.718], [2.093, 7.816, 23.624], [5.802, 2.467, 17.857], [9.82, 6.066, 21.864], [1.894, 6.121, 19.602], [6.953, 9.642, 19.61], [5.874, 0.902, 19.841], [3.46, 4.314, 22.142], [5.359, 9.634, 18.133], [7.299, 3.951, 11.186], [2.046, 2.565, 21.66], [5.818, 6.238, 17.835], [2.093, 4.31, 23.617], [4.484, 7.82, 18.362], [3.462, 0.813, 22.143], [8.708, 4.315, 22.157], [10.153, 0.814, 23.677], [9.822, 2.566, 21.865], [0.798, 9.56, 23.249], [0.684, 4.454, 19.84], [8.71, 0.814, 22.154], [2.093, 0.811, 23.613], [3.234, 5.907, 18.053], [9.647, 7.781, 18.2], [2.044, 6.069, 21.664], [10.151, 7.811, 23.681], [7.295, 2.568, 21.67], [4.927, 4.448, 15.859], [9.303, 7.966, 15.944], [3.362, 0.501, 16.657], [5.873, 6.599, 15.467], [2.515, 2.515, 15.801], [4.484, 0.97, 18.275], [10.361, 8.003, 13.692], [2.411, 5.447, 14.905], [3.124, 0.762, 19.847], [5.359, 0.088, 13.766], [6.007, 4.338, 19.548], [1.94, 1.34, 11.958], [1.476, 8.226, 15.384], [8.506, 0.709, 16.286], [3.303, 3.947, 13.1], [9.749, 4.417, 18.437], [0.673, 1.043, 19.357], [6.385, 8.919, 14.968], [7.943, 9.388, 15.995], [5.092, 3.483, 13.976]]}, "structure_after_r2SCAN": {"cell_angstrom": [10.5, 10.5, 29.0], "elements": "O O O O Si O O Si Si Si O O Si O O O O Si Si O O O O O Si Si O Si O O O O O Si Si Si O Si Si Si Si O O O O O O Si O O O O O O O O O O Si Si Si O O Si O O Si O O O Si O O O O O Hf O O Hf O O O O Hf O O O O O O O Hf O Hf O Hf O O Hf O O Hf Hf Hf Hf O Hf Hf O O Hf O O Hf O O O O O O Hf Hf O Hf O O O O O Hf Hf Hf O O Hf O Hf O O Hf O O O O O O Ca Ca Sn Ca O O Ca O O O O O Sn O O Sn Sn", "tags": "10110100000110001001000101100101011111111000110110010101111011101001000121111222212212211111221112221112111221121212212121112112121222221221122211111111111111111111", "positions_angstrom": [[4.69, 5.273, 10.146], [8.428, 9.501, 7.465], [1.227, 2.566, 9.656], [1.172, 5.902, 12.75], [6.46, 1.243, 5.989], [6.572, 4.91, 13.421], [7.334, 5.438, 5.706], [0.918, 10.482, 6.503], [5.293, 10.36, 8.234], [8.407, 6.592, 6.164], [3.147, 2.494, 6.072], [9.091, 5.215, 12.649], [7.549, 8.173, 11.374], [2.041, 4.934, 6.042], [6.105, 4.55, 7.956], [6.341, 0.931, 7.581], [5.135, 10.384, 9.821], [0.314, 2.493, 8.316], [7.405, 8.448, 8.161], [1.831, 9.938, 10.186], [0.814, 1.424, 7.226], [8.409, 8.034, 5.334], [5.873, 8.886, 7.772], [3.738, 6.415, 12.482], [0.693, 5.272, 6.91], [4.893, 9.296, 10.974], [5.959, 2.17, 12.394], [3.574, 0.929, 6.117], [9.287, 2.164, 8.709], [5.349, 2.806, 9.812], [3.861, 0.274, 7.593], [3.798, 9.932, 11.999], [2.281, 0.068, 5.605], [0.563, 9.425, 9.304], [2.705, 5.344, 13.21], [10.54, 5.007, 11.972], [8.147, 8.905, 17.626], [0.908, 6.498, 9.668], [9.034, 1.183, 9.991], [7.521, 5.158, 12.121], [2.176, 10.286, 11.764], [7.872, 6.982, 7.656], [10.147, 10.115, 5.554], [5.003, 0.852, 5.319], [6.218, 9.085, 11.881], [0.223, 7.934, 9.811], [0.218, 3.897, 7.575], [6.526, 2.542, 10.929], [8.794, 8.505, 12.25], [9.927, 5.966, 6.139], [1.153, 6.205, 8.137], [7.116, 6.584, 11.493], [7.592, 0.254, 5.328], [1.31, 9.611, 12.862], [3.555, 4.084, 8.083], [7.483, 1.32, 10.401], [4.454, 7.882, 10.366], [10.437, 5.437, 10.42], [0.889, 2.264, 11.225], [6.264, 4.364, 6.324], [3.858, 6.464, 10.838], [9.727, 10.28, 9.595], [2.343, 6.4, 10.348], [4.898, 4.13, 8.996], [9.903, 1.633, 11.286], [6.743, 2.852, 5.874], [3.355, 4.049, 6.457], [0.715, 3.572, 12.144], [0.94, 9.397, 7.707], [4.732, 4.597, 5.768], [8.635, 9.6, 5.856], [7.55, 8.489, 9.765], [4.908, 9.585, 21.508], [0.844, 1.029, 15.763], [4.525, 1.847, 14.653], [8.777, 4.393, 19.72], [2.558, 6.759, 16.094], [7.676, 0.839, 23.268], [2.378, 9.584, 21.302], [1.136, 2.586, 22.89], [7.676, 7.841, 23.279], [2.737, 8.707, 17.567], [7.676, 4.334, 23.274], [5.233, 4.34, 23.316], [1.862, 9.854, 16.036], [5.233, 7.834, 23.319], [4.912, 2.588, 21.503], [8.808, 7.759, 19.669], [8.718, 0.772, 19.425], [8.813, 6.003, 17.659], [0.85, 3.08, 17.39], [4.372, 7.526, 15.934], [6.381, 2.586, 22.896], [10.155, 9.585, 21.511], [4.953, 4.342, 17.76], [3.562, 4.339, 19.665], [7.426, 2.557, 19.156], [5.234, 0.838, 23.319], [7.627, 6.094, 21.319], [6.38, 9.585, 22.9], [6.216, 7.85, 19.502], [3.513, 7.827, 19.697], [10.117, 1.26, 17.399], [1.131, 6.086, 22.892], [2.145, 2.755, 19.169], [1.907, 9.618, 19.241], [0.888, 7.856, 19.433], [3.793, 7.836, 21.788], [6.376, 6.087, 22.9], [0.407, 9.658, 17.561], [8.831, 2.877, 17.68], [9.04, 7.838, 21.801], [3.492, 2.778, 17.648], [7.626, 9.587, 21.315], [7.386, 6.15, 19.21], [4.91, 6.088, 21.5], [10.488, 4.34, 23.321], [0.905, 6.247, 17.421], [2.43, 7.839, 23.266], [6.025, 2.516, 17.559], [10.156, 6.089, 21.507], [2.142, 6.178, 19.284], [7.212, 9.67, 19.262], [6.172, 0.922, 19.482], [3.796, 4.337, 21.784], [5.598, 9.673, 17.762], [7.388, 3.937, 11.061], [2.383, 2.588, 21.302], [6.064, 6.231, 17.564], [2.43, 4.333, 23.259], [4.76, 7.843, 17.997], [3.798, 0.836, 21.785], [9.044, 4.338, 21.799], [10.489, 0.837, 23.319], [10.159, 2.59, 21.507], [1.135, 9.584, 22.892], [0.996, 4.478, 19.512], [9.046, 0.837, 21.796], [2.429, 0.834, 23.256], [3.491, 5.963, 17.783], [9.914, 7.799, 17.891], [2.38, 6.092, 21.306], [10.487, 7.834, 23.323], [7.632, 2.592, 21.313], [5.075, 4.493, 15.665], [9.621, 8.054, 15.648], [3.463, 0.417, 16.393], [6.19, 6.532, 15.225], [2.534, 2.566, 15.569], [4.724, 0.998, 17.899], [10.526, 7.988, 13.49], [2.461, 5.284, 14.808], [3.45, 0.719, 19.501], [5.41, 0.036, 13.773], [6.32, 4.356, 19.268], [2.078, 1.413, 11.866], [1.771, 8.173, 15.008], [8.624, 0.73, 16.131], [3.423, 3.929, 12.92], [10.042, 4.47, 18.094], [1.001, 1.032, 19.059], [6.619, 8.88, 14.757], [8.192, 9.41, 15.698], [5.188, 3.471, 13.878]]}, "run_times": ["melt and quench of 2 cells with the learned potential PET-MAD, 64 runs (164 atoms): 2,916 to 5,098 s each on 4 vCPUs (AMD EPYC, Intel Xeon).", "r²SCAN relaxation, 128 runs (164 atoms): 119 to 1,020 s each on 16 vCPUs (AMD EPYC, Intel Xeon).", "HSE06 single point, 2 runs (164 atoms): 821 to 843 s each on 16 vCPUs (Intel Xeon)."]}